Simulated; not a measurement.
{"step": "H in the O vacancy → the vacancy + H on a nearby anion, in a cell of charge +1", "site": "a vacancy of O", "place": "2.2 Å into the amorphous InGaZnO₄ from interface 1, amorphous InGaZnO₄ under amorphous SiO₂", "stack": "amorphous SiO₂ on amorphous InGaZnO₄", "series": ["the reactions of one O vacancy (at O130, a vacancy of O) in a stack of amorphous SiO₂ on amorphous InGaZnO₄, by the reagent", "the step H in the O vacancy → the vacancy + H on a nearby anion, in a cell of charge +1, at the O vacancy of amorphous InGaZnO₄ in a stack of amorphous SiO₂ on amorphous InGaZnO₄, by its depth at interface 1, amorphous InGaZnO₄ under amorphous SiO₂"], "model": "The clean cell has 245 atoms and is 11.0 × 11.0 Å in the plane. It repeats 14 Å of amorphous InGaZnO₄ and 12 Å of amorphous SiO₂, with no vacuum. The periodic stack has 14 Å of amorphous InGaZnO₄ and 12 Å of amorphous SiO₂, with two abrupt interfaces and no hydrogen. Both glasses were melted and quenched together, with walls to keep their cations from mixing, on the learned potential NEP89, and then annealed on the learned potential PET-MAD, while a restraint kept the layers from polarising along the normal. This one was chosen from 8 that r²SCAN relaxed, by their energies, gaps, built-in fields and odd coordinations. r²SCAN aged it by keeping whichever of 644 local disturbances lowered it, and relaxed its atoms and its period at a fixed area. The disorder of so small a cell leaves a built-in field of about 0.6 V/nm in the amorphous SiO₂, in r²SCAN. It is one model of many possible local structures.", "method": "Plane-wave PAW DFT in our DFT code, with waves that fade out about a cutoff of 510 eV and end at 561, the one k-point (¼, ¼, ¼) and 0.01 eV of Gaussian smearing. A model of springs sketched routes for this step, with its possible partners and the sides from which they meet. A learned potential followed those, and proposed 4 routes. The meta-GGA r²SCAN took a single point at each one's top, and relaxed the ends of each, with all atoms free in a fixed lattice. It ran a climbing-image nudged elastic band of five inner images on 3 of them, and the one with about the lowest top is given, with a preference for the named bonds and for low ends. The screened hybrid HSE06 then relaxed that route's ends and band again. The values in the double range-separated hybrid HISS are single points on HSE06's structures. A charge's periodic images are removed by this study's own solution of Komsa and Pasquarello's model for layered dielectrics. A band edge is the bulk's in the same functional, lined up by the potential in its layer. Every functional's start, top and end were solved with a search for lower electronic states. This is one step at one site of one model, and another mechanism can be lower. The energies have no vibrations, tunnelling or temperature.", "known_errors": "Against 10 measured activation energies of H₂'s reaction with dangling bonds and of the H's loss, with zero-point terms, HSE06 was 0.35 eV off on average (16% of their size). That missed our marks, but beat predicting no change between like cases. The others' mean misses were: HISS 0.36 eV (17%), r²SCAN 0.39 eV (18%). At the Si and Ge of a channel, its barriers counted from H₂ in the gas were on average 0.33 eV too low (21%), and its energies to free an H atom 0.48 eV too high (18%). Some of the measured barriers count from H₂ dissolved in the oxide, which could move that first error by 0.1 eV (6%) either way. Those are all in Si, SiGe, SiC or SiO₂, and no other material's, passivant's or step's energy was checked. In 162 cases drawn at random, a wider search from another seed found a top over 0.1 eV lower in r²SCAN for 11, by up to 1.05 eV (65% of its barrier). In 124 cases, VASP's r²SCAN barrier on the same structures differed by 0.01 eV on average (0.9%).", "notes": ["In HSE06 the program warned that an end may lie above its minimum, which would make the barrier from it too low.", "In HSE06 and r²SCAN an atom over 5 Å away moves by over 0.4 Å between the ends, so the energies may include a change in the stack itself.", "In r²SCAN another route's end, with the products placed otherwise, lies 0.24 eV under this one's, so the barrier from there is that much higher.", "The two paths differ in whether Zn51–O103 changes, so some of the functionals' spread may come from that."], "conventions": "The reaction energy is the end's less the start's. Each is this route's own local minimum, with the reactants or the products side by side, and their lowest form can lie well under it. Atoms keep their numbers in the clean stack, but for added ones and the site's own H, which follow those, and z runs across the layers. Each near atom is given in one periodic image, so a bond may cross the cell's edge. An IAO charge is an atom's charge in our DFT code's intrinsic atomic orbitals. This thin cell's gap is wider than the bulk's, so it can hold a carrier on atoms that it would leave in a thick layer.", "bonds_in_HSE06": {"broken": ["Ga1–O67", "Ga14–H246", "In30–O202", "Zn56–O105", "Zn56–H246", "Zn60–O68"], "formed": ["Ga14–Zn56", "Ga16–O68", "In26–O202", "In37–O214", "O67–H246"]}, "barrier_eV": {"HSE06": 1.49, "HISS": 1.72, "r²SCAN": 1.48}, "reverse_barrier_eV": {"HSE06": 1.31, "HISS": 1.43, "r²SCAN": 1.34}, "reaction_energy_eV": {"HSE06": 0.18, "HISS": 0.29, "r²SCAN": 0.14}, "agreement_of_the_functionals": {"spread_of_the_barrier": "0.24 eV, or 16% of HSE06's barrier", "all_give_the_reaction_energy_one_sign": true}, "paths": {"HSE06": {"distance_along_it_angstrom": [0.0, 0.97, 1.89, 3.35, 4.09, 5.9, 7.17], "uncorrected_energy_eV": [0.0, 0.28, 1.49, 0.47, 0.37, 0.18, 0.2], "lengths_angstrom": {"Ga1–O67": [2.01, 1.95, 2.02, 2.17, 2.24, 2.87, 2.91], "Ga14–Zn56": [3.19, 3.21, 2.95, 2.45, 2.42, 2.41, 2.41], "Ga14–H246": [1.62, 1.6, 1.86, 2.77, 3.03, 3.66, 3.66], "Ga16–O68": [2.96, 2.92, 2.89, 2.83, 2.77, 2.73, 2.2], "In26–O202": [3.11, 3.05, 3.03, 2.85, 2.55, 2.34, 2.37], "In30–O202": [2.34, 2.4, 2.42, 2.64, 2.93, 3.09, 3.11], "In37–O214": [3.19, 3.14, 3.06, 2.89, 2.8, 2.52, 2.31], "Zn56–O105": [2.24, 2.27, 2.18, 2.65, 2.88, 2.98, 2.99], "Zn56–H246": [1.9, 1.91, 1.91, 2.34, 2.43, 2.51, 2.52], "Zn60–O68": [2.1, 2.09, 2.1, 2.1, 2.14, 2.15, 2.47], "O67–H246": [2.67, 2.34, 1.33, 0.97, 0.97, 0.97, 0.97]}}, "r²SCAN": {"distance_along_it_angstrom": [0.0, 0.84, 1.85, 2.9, 4.1, 5.2, 6.31], "uncorrected_energy_eV": [0.0, 0.21, 1.47, 0.7, 0.41, 0.33, 0.16], "lengths_angstrom": {"Ga1–O67": [2.01, 1.97, 2.03, 2.14, 2.28, 2.66, 2.89], "Ga14–Zn56": [3.17, 3.18, 2.95, 2.5, 2.4, 2.38, 2.38], "Ga14–H246": [1.61, 1.59, 1.86, 2.52, 3.08, 3.35, 3.64], "Ga16–O68": [2.91, 2.84, 2.82, 2.77, 2.59, 2.24, 2.13], "In26–O202": [3.12, 3.06, 3.03, 2.94, 2.5, 2.41, 2.37], "In30–O202": [2.34, 2.39, 2.42, 2.51, 2.95, 3.07, 3.09], "In37–O214": [3.13, 3.08, 2.98, 2.86, 2.63, 2.38, 2.28], "Zn51–O103": [2.69, 2.69, 2.72, 2.71, 2.59, 2.41, 2.3], "Zn56–O105": [2.24, 2.28, 2.18, 2.44, 2.94, 3.01, 3.0], "Zn56–H246": [1.89, 1.89, 1.91, 2.18, 2.44, 2.45, 2.52], "Zn60–O68": [2.11, 2.13, 2.12, 2.13, 2.22, 2.42, 2.53], "O67–H246": [2.66, 2.39, 1.33, 0.97, 0.97, 0.97, 0.97]}}}, "hydrogen's_vibrations_in_r²SCAN": {"moving_atoms_with_all_others_held": ["H246"], "harmonic_modes_per_cm": {"start": [650, 779, 1728], "top": ["1224i", 1000, 1175], "end": [687, 981, 3549]}, "zero_point_energy_to_add_eV": {"barrier": {"H": -0.061, "D": -0.043}, "reverse_barrier": {"H": -0.189, "D": -0.133}, "reaction_energy": {"H": 0.128, "D": 0.09}}}, "rates": {"about": "Estimates as (kT/h) exp(−barrier/kT), with any zero-point term above, and with no entropy or tunnelling. They are for atoms that already lie as at that end, so the supply of a reactant isn't in them. A barrier under 0.15 eV has none, nor has a path with no top between its ends, or an end that is held or that lies over a dip. The isotope ratio is from the harmonic partition functions of the modes above. An error of 0.1 eV is a factor of 18 at 125 °C, and of 6 at 400 °C.", "forward at 125 °C": {"log10_per_second": {"HSE06": -5.2, "HISS": -8.1, "r²SCAN": -5.0}, "spread_in_decades": 3.1, "rate_over_that_with_D_for_every_moving_H": 1.9}, "forward at 400 °C": {"log10_per_second": {"HSE06": 2.4, "HISS": 0.7, "r²SCAN": 2.5}, "spread_in_decades": 1.8, "rate_over_that_with_D_for_every_moving_H": 1.6}, "reverse at 125 °C": {"log10_per_second": {"HSE06": -1.3, "HISS": -2.8, "r²SCAN": -1.7}, "spread_in_decades": 1.5, "rate_over_that_with_D_for_every_moving_H": 5.3}, "reverse at 400 °C": {"log10_per_second": {"HSE06": 4.8, "HISS": 3.9, "r²SCAN": 4.5}, "spread_in_decades": 0.9, "rate_over_that_with_D_for_every_moving_H": 2.8}}, "electrons_in_HSE06": {"gap of amorphous InGaZnO₄, eV": 2.62, "start": {"iao_charges": {"H246": -0.28, "Ga14": 0.92, "Zn56": 1.54, "In36": 1.25, "O67": -1.04}}, "top": {"iao_charges": {"H246": 0.09, "Ga14": 0.57, "Zn56": 1.53, "In36": 1.24, "O67": -0.89}, "localised orbitals over the valence edge of amorphous InGaZnO₄": [{"eV": 0.89, "spin": "both", "filling": 1.0, "largest_shares": {"H246": 0.22, "O67": 0.21, "Ga14": 0.18, "O123": 0.07}}]}, "end": {"iao_charges": {"H246": 0.38, "Ga14": 0.37, "Zn56": 1.35, "In36": 1.24, "O67": -0.94}, "localised orbitals over the valence edge of amorphous InGaZnO₄": [{"eV": 0.85, "spin": "both", "filling": 1.0, "largest_shares": {"Ga14": 0.28, "Zn56": 0.25, "O123": 0.08, "O61": 0.07}}]}}, "ends_in_HSE06": {"start": [{"atom": "H246", "bonds_angstrom": {"Ga14": 1.62, "Zn56": 1.902}, "bond_angles_degrees": [129.3]}, {"atom": "Ga14", "bonds_angstrom": {"H246": 1.62, "O61": 1.816, "O123": 1.825, "O72": 1.893}, "bond_angles_degrees": [105.7, 108.1, 108.6, 108.7, 109.3, 116.2]}, {"atom": "Zn56", "bonds_angstrom": {"H246": 1.902, "O63": 1.929, "O67": 1.972, "O194": 2.005, "O105": 2.244}}, {"atom": "In36", "bonds_angstrom": {"O66": 2.079, "O209": 2.08, "O243": 2.099, "O63": 2.119, "O85": 2.176}}, {"atom": "O67", "bonds_angstrom": {"Zn56": 1.972, "Ga1": 2.014, "Zn52": 2.054, "In37": 2.084}, "bond_angles_degrees": [92.7, 98.4, 103.7, 113.2, 114.3, 132.8]}], "end": [{"atom": "H246", "bonds_angstrom": {"O67": 0.966}}, {"atom": "Ga14", "bonds_angstrom": {"O61": 1.883, "O123": 1.892, "O72": 1.981, "Zn56": 2.406}, "bond_angles_degrees": [100.3, 101.4, 101.8, 104.5, 118.7, 126.1]}, {"atom": "Zn56", "bonds_angstrom": {"O63": 1.981, "O67": 2.046, "O194": 2.118, "Ga14": 2.406}, "bond_angles_degrees": [86.6, 94.5, 110.6, 112.0, 112.9, 129.1]}, {"atom": "In36", "bonds_angstrom": {"O66": 2.075, "O63": 2.104, "O209": 2.127, "O243": 2.131, "O85": 2.162}}, {"atom": "O67", "bonds_angstrom": {"H246": 0.966, "Zn56": 2.046, "Zn52": 2.099, "In37": 2.157}, "bond_angles_degrees": [96.9, 108.3, 111.0, 112.1, 113.3, 114.1]}]}, "near_atoms_in_HSE06_angstrom": {"start": {"H246": [0.82, -0.59, -0.08], "O67": [-0.05, 1.76, 0.86], "Ga14": [0.1, -1.94, -0.61], "Zn56": [0.82, 0.18, 1.66], "In37": [0.63, 2.23, -1.06], "Ga1": [-1.89, 1.51, 1.64], "O61": [-1.54, -1.74, -1.35], "O194": [-0.98, 0.11, 2.55], "O128": [-0.83, 1.46, -2.28], "O65": [-2.9, 0.83, 0.19], "O63": [2.67, 0.7, 1.6], "Ga11": [-2.95, -0.89, -0.56], "O123": [-0.02, -3.12, 0.78], "O72": [1.26, -2.65, -1.93], "O243": [2.55, -2.11, 1.76], "O70": [2.62, 2.74, -1.06], "O105": [1.0, -1.03, 3.54], "O214": [1.54, 0.55, -3.6], "In36": [3.81, -0.83, 0.67], "Si149": [-0.64, -0.94, 3.77], "O245": [-1.68, 3.43, 1.75], "O64": [2.26, 3.38, 1.48], "In32": [-2.92, 2.01, -2.25], "Ga16": [-0.16, 1.21, -4.0], "O188": [-0.05, 4.14, -1.11], "Zn52": [0.27, 3.49, 1.92], "Si165": [3.12, 2.17, 2.18], "In30": [-1.69, -3.49, 2.06], "Si174": [2.1, -2.22, 3.32], "O202": [-1.96, -5.19, 0.48], "O68": [0.95, -0.61, -6.04], "In26": [-4.43, 4.52, -0.91], "Zn60": [-0.83, -0.15, -7.07]}, "top, those over 0.1 Å from the start": {"H246": [0.0, 0.0, 0.0], "O67": [-0.19, 1.23, 0.48], "Ga14": [0.06, -1.77, -0.55], "Zn56": [0.86, -0.03, 1.7], "In37": [0.63, 2.21, -1.16], "Ga1": [-1.87, 1.39, 1.58], "O61": [-1.62, -1.8, -1.45], "O194": [-0.9, 0.19, 2.68], "O128": [-0.88, 1.5, -2.38], "O65": [-2.98, 0.75, 0.2], "O245": [-1.53, 3.3, 1.67], "O64": [2.1, 3.29, 1.52], "Zn52": [0.26, 3.63, 2.27], "O202": [-1.94, -5.32, 0.42]}, "end, those over 0.1 Å from the start": {"H246": [-0.8, 1.63, -0.04], "O67": [0.12, 1.72, 0.23], "Ga14": [0.13, -1.88, -0.45], "Zn56": [0.74, -0.07, 1.01], "In37": [0.94, 2.16, -1.72], "Ga1": [-2.1, 1.3, 2.05], "O61": [-1.54, -1.83, -1.31], "O194": [-0.68, 0.26, 2.55], "O128": [-0.82, 1.46, -2.63], "O65": [-2.87, 0.71, 0.42], "O63": [2.54, 0.59, 1.51], "Ga11": [-2.92, -0.95, -0.48], "O123": [-0.13, -3.36, 0.71], "O243": [2.56, -2.21, 1.79], "O70": [2.83, 2.73, -1.14], "O105": [1.11, -1.16, 3.77], "O214": [1.63, 0.77, -3.43], "Si149": [-0.48, -0.85, 3.8], "O245": [-1.57, 3.1, 1.86], "O64": [2.29, 3.25, 1.39], "In32": [-2.87, 2.02, -2.49], "Ga16": [-0.1, 1.11, -4.35], "O188": [0.11, 4.03, -1.39], "Zn52": [0.35, 3.3, 1.6], "Si165": [3.05, 2.01, 2.14], "In30": [-1.57, -3.5, 2.17], "Si174": [2.11, -2.37, 3.35], "O202": [-2.01, -5.87, 0.2], "O68": [0.91, -0.32, -5.69], "In26": [-4.08, 4.5, -0.76], "Zn60": [-1.02, -0.02, -7.19]}}, "other_routes_in_r²SCAN": ["Its end relaxed to the start's bonds, or most of the way.", "Its top lies 0.05 eV under the given one's.", "Its top lies 0.26 eV over the given one's."], "run_times": ["r²SCAN relaxation in our DFT code (245 atoms): 102 s on 16 vCPUs (AMD EPYC).", "r²SCAN single point with a search for lower states in our DFT code, 4 runs (245 atoms): 121 to 163 s each on 16 vCPUs (AMD EPYC).", "sketches of the reaction's routes from a model of springs: 3 s on 2 vCPUs (AMD EPYC).", "searches for saddles and their ends with a learned potential, and not DFT (245 atoms): 48 s on one shared H100.", "r²SCAN single point in our DFT code, 4 runs (245 atoms): 42 to 95 s each on 16 vCPUs (AMD EPYC, Intel Xeon).", "r²SCAN relaxation of a reaction's end in our DFT code, 8 runs (245 atoms): 77 to 197 s each on 16 vCPUs (AMD EPYC).", "r²SCAN elastic band in our DFT code, 3 runs (245 atoms): 620 to 1,107 s each on 16 vCPUs (AMD EPYC).", "HSE06 relaxation in our DFT code (245 atoms): 22 s on one H200.", "HSE06 single point with a search for lower states in our DFT code, 4 runs (245 atoms): 35 to 39 s each on one H200.", "HSE06 relaxation of a reaction's end in our DFT code, 2 runs (245 atoms): 19 to 24 s each on one H200.", "HSE06 elastic band in our DFT code (245 atoms): 121 s on one H200.", "HISS single point with a search for lower states in our DFT code, 4 runs (245 atoms): 52 to 61 s each on one H200.", "r²SCAN displacements of hydrogen in our DFT code, 3 runs (245 atoms): 145 to 184 s each on 16 vCPUs (AMD EPYC)."]}